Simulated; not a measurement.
{"formula": "Sr2SeF2", "space_group": "I4/mmm", "property": "elastic stiffness", "method": {"name": "r²SCAN, from the stresses under strains of about 1% with the atoms relaxed, at 0 K", "program": "dft", "known_error": "In our tests of r²SCAN on semiconductors and insulators without moments, the bulk modulus was typically 6% from the measured one (167 crystals), and the shear modulus 4%, mostly too high (57)."}, "notes": ["The constants are the independent ones, in Voigt's notation, with x along a and y in the plane of a and b.", "The first three moduli are a polycrystal's, as Hill's means of Reuss's and Voigt's bounds, and they give the sound speeds and the Debye temperature. The hydrostatic bulk modulus is a single crystal's, in the limit of zero pressure. The minimum conductivity is Cahill's estimate of what vibrations alone would carry in the same solid fully disordered, at high temperature, and isn't the crystal's.", "An elastically stable crystal can still have unstable vibrations.", "The remaining notes are on the crystal's structure and ground state.", "The gap in r²SCAN is typically 20 to 30% too narrow, by our tests."], "structure": {"cell": {"a": 3.986, "c": 12.967}, "sites": [["Sr", "4e", 0, 0, 0.3611], ["Se", "2a", 0, 0, 0], ["F", "4d", 0, 0.5, 0.25]], "relaxed_in": "r²SCAN", "starting_structure": "a calculated one from the Alexandria database"}, "values": {"bulk_modulus_GPa": 55.3, "shear_modulus_GPa": 25.6, "young_modulus_GPa": 66.5, "poisson_ratio": 0.3, "elastically_stable": true, "elastic_constants_GPa": {"C11": 119, "C12": 18.6, "C13": 30.2, "C33": 102, "C44": 16.1, "C66": 21.9}, "density_g_per_cm3": 4.71, "hydrostatic_bulk_modulus_GPa": 55.3, "bulk_modulus_bounds_GPa": [55.3, 55.3], "shear_modulus_bounds_GPa": [23.0, 28.2], "universal_anisotropy_index": 1.1, "bulk_over_shear_modulus": 2.16, "young_moduli_along_x_y_z_GPa": [109, 109, 89.2], "linear_compressibilities_along_x_y_z_per_TPa": [5.91, 5.91, 6.28], "longitudinal_sound_speed_km_per_s": 4.36, "transverse_sound_speed_km_per_s": 2.33, "mean_sound_speed_km_per_s": 2.6, "debye_temperature_K": 283, "minimum_lattice_thermal_conductivity_W_per_m_K": 0.67}, "ground_state": {"method": "r²SCAN", "program": "dft", "energy_above_hull_meV_per_atom": 49, "magnetic_order": "none"}, "run_times": {"this_property": ["r²SCAN relaxation in a fixed cell for the elastic constants, 5 runs (5 atoms, 200 k-points): from 6 s (2 steps) to 15 s (4 steps) on 4 vCPUs (Intel Xeon), summing to 56 s."]}}